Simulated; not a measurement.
{"formula": "YbP", "space_group": "Fm-3m", "property": "relaxed structure and ground state", "method": {"name": "r²SCAN+D3", "program": "dft", "in_general": "The crystal is relaxed with density functional theory in a plane-wave PAW code, using r²SCAN+D3, with spin. That is r²SCAN, a meta-GGA functional, with the D3(BJ) correction for dispersion forces. DFT starts from a learned potential's guess (PET-MAD or PET-OMat) where that lies near the starting structure, and from the starting structure too where the guess goes far. A few collinear magnetic orders are tried wherever a moment survives, and the relaxation keeps the starting symmetry unless such an order lowers it. All this is at 0 K, for perfectly ordered crystals, without zero-point energy, spin–orbit coupling or a Hubbard U. D3 adds an attraction between pairs of atoms, whose strength goes by their elements and their numbers of neighbours. It is used with Becke–Johnson damping and without its three-body term. D4 has one, but its pair terms differ too, since they depend on charges and have other fitted numbers. In the binding between layers, chains or molecules, that difference outweighed the triples in about half of 38 crystals that we compared. For some elements the pairs' strength can change abruptly with the number of neighbours, which put steps of up to 75 meV per atom in the energies of their measured crystals as we scaled the cells. Such steps turned up with Cr, Mn, Fe, Co, Ni, Ge, Mo, Tc, Ru, Pd, In, Sn, W, Re, Tl and Pb, though seldom with some of them.", "caveats": ["r²SCAN binds trivalent Yb too weakly, by about 0.6 eV for each Yb atom beyond its usual error, and divalent YbCl₂ by 0.4, in our tests against measurement. It also puts Yb's filled 4f levels too high, which narrows the gap of a compound of divalent Yb or closes it."]}, "notes": ["r²SCAN binds trivalent Yb too weakly, by about 0.6 eV for each Yb atom beyond its usual error, and divalent YbCl₂ by 0.4, in our tests against measurement. It also puts Yb's filled 4f levels too high, which narrows the gap of a compound of divalent Yb or closes it."], "values": {"volume_Å3_per_atom": 21.6, "density_g_per_cm3": 7.84, "formation_energy_eV_per_atom": -1.478, "band_gap_eV": 0.0, "magnetic_order": "antiferromagnetic", "net_spin_moment_μB_per_formula_unit": 0.0, "largest_atomic_spin_moment_μB": 0.53}, "structure": {"cell": {"a": 5.57}, "sites": [["Yb", "4a", 0, 0, 0], ["P", "4b", 0.5, 0.5, 0.5]], "relaxed_in": "r²SCAN+D3", "starting_structure": "a calculated one from the Materials Project", "before_relaxation": {"space_group": "Fm-3m", "cell": {"a": 5.8}, "sites": [["Yb", "4a", 0, 0, 0], ["P", "4b", 0.5, 0.5, 0.5]]}}, "notes_on_the_results": {"notes": ["Relaxed YbP: space group Fm-3m, 2 atoms in the primitive cell, 21.60 Å³ per atom, 7.84 g/cm³", "Neighbours: Yb has 6 P at 2.78 Å [YbP₆ octahedron]. P has 6 Yb at 2.78 Å. The shortest Yb–Yb distance is 3.94 Å.", "Formation energy: −1.478 eV per atom, from fcc Yb (space group Fm-3m) and black P (space group Cmce; measured enthalpies usually start from red P or else from white P, which lies higher).", "Magnetism: antiferromagnetic, with no net moment. Spins are opposed in 2/3 of the Yb–Yb pairs at 3.94 Å and in none at 5.57 Å. The spins form alternating (100) layers, 2.8 Å apart. The moments within atomic spheres, whose radii are about 0.4 of each atom's shortest bond and so grow with it, are Yb ±0.53 μB.", "This is the lowest state found from four collinear starts. On the structure relaxed from parallel spins, rougher runs with fewer k-points give the states these energies in meV per Yb, by the share of Yb–Yb pairs that are opposed: this order (2/3 at 3.94 Å), −30; half at 3.94 Å, −18.0; parallel (0.4 μB on Yb), 0; no moments, +5.1. With each relaxed and with the full k-points, this state lies 30 meV per Yb below parallel spins.", "Band gap (r²SCAN+D3): none, so it is a metal. The density of states at the Fermi level, averaged over about 0.1 eV, is 2.26 per eV per atom."]}, "run_times": {"this_calculation": ["r²SCAN+D3 single point, 6 runs: from 3 s (2 atoms, 6×6×6 k-mesh, spin-polarised) to 73 s (4 atoms, 864 k-points, spin-polarised, light settings) on 4 vCPUs, summing to 2.0 min.", "r²SCAN+D3 relaxation, 2 runs (2 atoms, spin-polarised, 4 steps): 22 s (12×12×12 k-mesh) and 34 s (17×17×17 k-mesh) on 4 vCPUs (AMD EPYC).", "r²SCAN+D3 relaxation (4 atoms, 2,304 k-points, spin-polarised, 5 steps): 52 s on 16 vCPUs (AMD EPYC).", "r²SCAN+D3 single point with band energies (4 atoms, 2,304 k-points, bands at 224 k-points, spin-polarised): 25 s on 16 vCPUs (AMD EPYC).", "s-dftd3, D3 dispersion energies at several volumes (2 atoms): 1 s on 4 vCPUs (Intel Xeon).", "Together these used 32 vCPU-minutes."]}}